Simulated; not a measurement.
{"formula": "K2NaScCl6", "space_group": "P2_1/c", "property": "refractive index and optical absorption", "method": {"name": "r²SCAN+rVV10 by independent particles, moved to HSE06's gap, without excitons, local fields, phonons or spin–orbit coupling", "program": "dft", "known_error": "In our tests on 54 crystals with direct gaps over 1.2 eV, it missed the refractive index measured below the gap by 3% on average, while Abbe numbers were about a quarter too high, and absorption near the edge was often only half the measured."}, "notes": ["The onsets rest on HSE06's gap, which is too narrow in such halides, and leave out excitons, which lower a real edge and so take back part of that error. In our tests on five, that gap lay from 1.5 eV under the measured edge of absorption to 0.3 above it.", "The remaining notes are on the crystal's structure and ground state.", "The gap of a halide in r²SCAN+rVV10 is typically 25 to 35% too narrow, by our tests."], "caution": "The crystal's structure or ground state is in some doubt; see the notes after the results.", "values": {"refractive_index_at_long_wavelengths": 1.67, "electronic_permittivity": 2.8, "refractive_index_at_589_nm": 1.7, "birefringence_at_long_wavelengths": 0.003, "birefringence_at_589_nm": 0.004, "abbe_number": 38, "onset_of_direct_absorption_at_1_per_μm_eV": 5.82, "onset_above_band_gap_eV": 0.05, "onset_of_direct_absorption_at_10_per_μm_eV": 5.9, "direct_absorption_at_589_nm_per_μm": 0, "efficiency_of_an_ideal_solar_cell_0.5_μm_thick_by_direct_absorption_percent": 0.0}, "structure": {"cell": {"a": 6.998, "b": 7.322, "c": 12.307, "beta": 124.93}, "sites": [["K", "4e", 0.2719, 0.0689, 0.7503], ["Na", "2a", 0, 0, 0], ["Sc", "2d", 0.5, 0, 0.5], ["Cl", "4e", 0.1759, 0.0162, 0.2614], ["Cl", "4e", 0.2521, 0.6871, 0.0428], ["Cl", "4e", 0.3592, 0.2141, 0.0427]], "relaxed_in": "r²SCAN+rVV10", "starting_structure": "a calculated one from the Open Quantum Materials Database"}, "ground_state": {"method": "r²SCAN+rVV10", "program": "dft", "energy_above_hull_meV_per_atom": 0, "magnetic_order": "none"}, "notes_on_the_results": {"notes": ["Every transition is moved up by 1.17 eV, which makes the least direct gap 5.78 eV, as in HSE06. That is also its band gap, to within 0.02 eV.", "The transition across r²SCAN+rVV10's least direct gap, at Γ, is forbidden or nearly so: its Kane energy 2|p|²/m is under 0.01 eV. The first transition at that point whose mean Kane energy is 1 eV or more lies 0.11 eV higher.", "The polarisations' onsets lie close together: their spread, from where one reaches 1 per μm to where all do, is 0.02 eV.", "Up to 13 eV, the mean ε₂, smoothed by 0.1 eV, has 5 peaks, of which the lowest in energy and the most prominent are 3.6 at 6.1 eV, 2.9 at 7.5 eV, 3.1 at 8.7 eV and 3.4 at 10.4 eV.", "The remaining notes are on the crystal's structure and ground state.", "Learned potentials relaxed some other structures of this formula and put them higher, and DFT didn't calculate them, so one may still be lower."]}, "run_times": {"this_property": ["HSE06 single point with band energies (20 atoms, 12 k-points, bands at 7 k-points): 28 s on 16 vCPUs (Intel Xeon).", "r²SCAN+rVV10 single point with independent-particle optics (20 atoms, 36 k-points, 18-point k-mesh for the optics, 184 bands, k·p interpolation between the k-points): 37 s on 16 vCPUs (Intel Xeon).", "r²SCAN+rVV10 single point with independent-particle optics (20 atoms, 36 k-points, 1 k-point for the optics, 63 empty bands): 12 s on 16 vCPUs (AMD EPYC).", "Together these used 21 vCPU-minutes."]}}